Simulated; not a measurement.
{"formula": "Ba2Ag3ZnBi4", "space_group": "P-4m2", "property": "Bader charges", "method": {"name": "r²SCAN+rVV10, with Bader's analysis of the density", "program": "our DFT code", "known_error": "In our tests on over 100 crystals, our DFT code's and VASP's mean charges of an element differed by 0.01 e in the median, and by about 0.3 e at most, in perchlorates, where our DFT code's match a calculation with all the electrons."}, "notes": ["Sites are numbered by element in the order of the structure's list, and are given only where an element's atoms differ by 0.05 e or more.", "A Bader charge is not an oxidation state: in a salt it's usually smaller, and in an alloy it also counts how the atoms share the space.", "Our own script averages the atoms' charges, and gives any maximum of the density on a bond between two like atoms of a non-metal or metalloid to those atoms.", "Electrons between the atoms, as in an electride, count as an atom's unless the density has a maximum there.", "The values leave out spin–orbit coupling."], "values": {"mean_charges_e": {"Ba": 1.32, "Ag": -0.3, "Zn": 0.16, "Bi": -0.48}, "charges_of_unlike_sites_e": {"Ag1": -0.22, "Ag2": -0.34, "Bi1": -0.27, "Bi2": -0.28, "Bi3": -0.68}, "mean_basin_volumes_Å3": {"Ba": 29.3, "Ag": 24.0, "Zn": 19.8, "Bi": 34.1}}, "structure": {"cell": {"a": 4.935, "c": 11.786}, "sites": [["Ba", "2g", 0, 0.5, 0.2425], ["Ag", "1a", 0, 0, 0], ["Ag", "2g", 0, 0.5, 0.6352], ["Zn", "1b", 0.5, 0.5, 0], ["Bi", "1c", 0.5, 0.5, 0.5], ["Bi", "1d", 0, 0, 0.5], ["Bi", "2g", 0, 0.5, 0.8717]], "relaxed_in": "r²SCAN+rVV10", "starting_structure": "a calculated one from the Alexandria database"}, "ground_state": {"method": "r²SCAN+rVV10", "program": "our DFT code", "energy_above_hull_meV_per_atom": 33, "magnetic_order": "none"}, "notes_on_the_results": {"notes": ["The remaining notes are on the crystal's structure and ground state.", "Spin–orbit coupling takes the ground state's density of states at the Fermi level from 0.15 to 0.19 per eV per atom."]}, "run_times": {"this_property": ["Our DFT code, r²SCAN+rVV10 single point with Bader charges (10 atoms, 294 k-points): 55 s on 4 vCPUs (AMD EPYC)."]}}